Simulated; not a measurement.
{"formula": "Mn", "space_group": "P4_132", "property": "Bader charges", "method": {"name": "r²SCAN, with Bader's analysis of the density", "program": "our DFT code", "known_error": "In our tests on over 100 crystals, our DFT code's and VASP's mean charges of an element differed by 0.01 e in the median, and by about 0.3 e at most, in perchlorates, where our DFT code's match a calculation with all the electrons."}, "notes": ["Sites are numbered by element in the order of the structure's list, and are given only where an element's atoms differ by 0.05 e or more.", "A Bader charge is not an oxidation state: in a salt it's usually smaller, and in an alloy it also counts how the atoms share the space.", "Our own script averages the atoms' charges, and gives any maximum of the density on a bond between two like atoms of a non-metal or metalloid to those atoms.", "Electrons between the atoms, as in an electride, count as an atom's unless the density has a maximum there.", "The remaining notes are on the crystal's structure and ground state.", "A real form can lie above another if it is made at high pressure or temperature. DFT can also misrank two forms, as r²SCAN puts rutile above anatase, and hcp Co above bcc.", "r²SCAN can give a metal moments that are too large, or that the real one lacks, and can choose the wrong order.", "r²SCAN's large moments on Mn made several metals' volumes over 5% too large in our tests."], "caution": "The crystal's structure or ground state is in some doubt; see the notes after the results.", "values": {"mean_charges_e": {"Mn": 0.0}, "charges_of_unlike_sites_e": {"Mn1": -0.21, "Mn2": 0.14}, "mean_basin_volumes_Å3": {"Mn": 14.3}}, "structure": {"cell": {"a": 6.586}, "sites": [["Mn", "8c", 0.0594, 0.0594, 0.0594], ["Mn", "12d", 0.125, 0.1975, 0.4475]], "relaxed_in": "r²SCAN", "starting_structure": "a measured one from the Crystallography Open Database"}, "ground_state": {"method": "r²SCAN", "program": "our DFT code", "energy_above_hull_meV_per_atom": 21, "magnetic_order": "antiferromagnetic"}, "notes_on_the_results": {"notes": ["The remaining notes are on the crystal's structure and ground state.", "Its volume ends 13% larger than in the measured structure from which it began, which is beyond the usual error.", "The crystal lies 21 meV per atom above another structure of this formula, in space group Im-3m.", "A non-collinear magnetic order, of which none was calculated, is likely to be lower.", "In its magnetic order, a distortion strains the crystal by up to 0.9% and shifts atoms by up to 0.04 Å, which is averaged out in the structure that is given."]}, "run_times": {"this_property": ["Our DFT code, r²SCAN single point with Bader charges (20 atoms, 320 k-points, spin-polarised): 2.0 min on 16 vCPUs (AMD EPYC)."]}}